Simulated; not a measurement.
{"series": "Binding of L, with a charge of −2, to give Fe(II) with 2 × L, at a net charge of −2", "what_changes": "the ligand L", "about": "These values are gathered from the members' own records, and the series may have further members that aren't given here. A pair of members is compared in the methods that have both. The methods disagree on it if two put it in opposite orders, each by more than any stated margin, and it's otherwise too close to tell if one is within that margin. Signs are counted likewise. A percentage is null where the mean size is within the margin. Agreement between methods doesn't show that they're right.", "quantities": [{"quantity": "log₁₀ K of binding, with 12 outer waters", "methods_and_checks": ["Single points in def2-TZVPD and SMD water, with any CCSD(T) in a local approximation (DLPNO) and near its basis limit, on B3LYP-D4's structures and vibrations of the lowest forms that a learned potential proposed, at 25 °C. Any CCSD(T) has ωB97M-V's outer waters. All methods share their arrangements, which scatter by about 6 kJ/mol a solute, so small differences between members may be chance. Against 553 binding constants that were measured, or follow from measured constants, ωB97M-V's values with 12 outer waters were 2.5 powers of ten off on average (50% of their mean size), with a mean error of +1.8. The other methods' average misses were: PBE0-D3(BJ) 3.3, r²SCAN-D4 2.9, CCSD(T) 2.5 (on 131). Between like-charged cases that differ only in the ion or the ligand, the 2741 changes were off by 67% of their measured mean size, and 92% of the 1754 of a power of ten or more had the right sign. Within one oxidation state, the 2708 changes were off by 67% of their measured mean size, and 92% of the 1736 of a power of ten or more had the right sign. The check of ωB97M-V, whose marks were 2 powers of ten, 50% and 85%, was missed."], "members": [{"member": "catecholate, as C₆H₄O₂²⁻", "note": "[Fe(C₆H₄O₂)(H₂O)₄] + C₆H₄O₂²⁻ ⇌ [Fe(C₆H₄O₂)₂(H₂O)]²⁻ + 3 H₂O.", "ωB97M-V": 4.9, "PBE0-D3(BJ)": 6.5, "r²SCAN-D4": 4.9}, {"member": "malonate, as C₃H₂O₄²⁻", "note": "[Fe(C₃H₂O₄)(H₂O)₄] + C₃H₂O₄²⁻ ⇌ [Fe(C₃H₂O₄)₂(H₂O)₂]²⁻ + 2 H₂O.", "ωB97M-V": 4.5, "PBE0-D3(BJ)": 5.4, "r²SCAN-D4": 5.0}, {"member": "oxalate, as C₂O₄²⁻", "note": "[Fe(C₂O₄)(H₂O)₄] + C₂O₄²⁻ ⇌ [Fe(C₂O₄)₂(H₂O)₂]²⁻ + 2 H₂O.", "ωB97M-V": 3.5, "PBE0-D3(BJ)": 4.0, "r²SCAN-D4": 4.3}], "agreement": {"margin": 0.5, "all methods": {"on_each_member's_sign": {"agree": 3, "disagree": 0}, "on_each_pair's_order": {"agree": 2, "disagree": 0, "too_close_to_tell": 1}}, "PBE0-D3(BJ) against ωB97M-V": {"on_each_member's_sign": {"agree": 3, "disagree": 0}, "on_each_pair's_order": {"agree": 2, "disagree": 0, "too_close_to_tell": 1}, "mean_difference": 1.0, "mean_absolute_difference_as_percent_of_the_mean_size": 23.3, "mean_absolute_difference_in_changes_between_members_as_percent_of_their_mean_size": 78.6}, "r²SCAN-D4 against ωB97M-V": {"on_each_member's_sign": {"agree": 3, "disagree": 0}, "on_each_pair's_order": {"agree": 2, "disagree": 0, "too_close_to_tell": 1}, "mean_difference": 0.433, "mean_absolute_difference_as_percent_of_the_mean_size": 10.1, "mean_absolute_difference_in_changes_between_members_as_percent_of_their_mean_size": 57.1}}}, {"quantity": "log₁₀ K of binding, with no outer waters", "methods_and_checks": ["Single points in def2-TZVPD and SMD water, with any CCSD(T) in a local approximation (DLPNO) and near its basis limit, on B3LYP-D4's structures and vibrations of the lowest forms that a learned potential proposed, at 25 °C. Each species' form was chosen by ωB97M-V, allowing for outer waters, and so needn't be its lowest without them, or in another method. Against 553 binding constants that were measured, or follow from measured constants, ωB97M-V's values with no outer waters were 9.3 powers of ten off on average (185% of their mean size), with a mean error of +9.3. The other methods' average misses were: PBE0-D3(BJ) 10.0, r²SCAN-D4 10.1, LC-ωPBE-D3(BJ) 10.4, CCSD(T) 9.1 (on 188). Between like-charged cases that differ only in the ion or the ligand, the 2741 changes were off by 121% of their measured mean size, and 93% of the 1754 of a power of ten or more had the right sign. Within one oxidation state, the 2708 changes were off by 120% of their measured mean size, and 93% of the 1736 of a power of ten or more had the right sign. The check of ωB97M-V, whose marks were 2 powers of ten, 50% and 85%, was missed."], "members": [{"member": "catecholate, as C₆H₄O₂²⁻", "note": "[Fe(C₆H₄O₂)(H₂O)₄] + C₆H₄O₂²⁻ ⇌ [Fe(C₆H₄O₂)₂]²⁻ + 4 H₂O.", "ωB97M-V": 20.0, "PBE0-D3(BJ)": 20.6, "r²SCAN-D4": 21.2, "LC-ωPBE-D3(BJ)": 21.7}, {"member": "malonate, as C₃H₂O₄²⁻", "note": "[Fe(C₃H₂O₄)(H₂O)₄] + C₃H₂O₄²⁻ ⇌ [Fe(C₃H₂O₄)₂(H₂O)₂]²⁻ + 2 H₂O.", "ωB97M-V": 10.3, "PBE0-D3(BJ)": 10.1, "r²SCAN-D4": 10.8, "LC-ωPBE-D3(BJ)": 10.4}, {"member": "oxalate, as C₂O₄²⁻", "note": "[Fe(C₂O₄)(H₂O)₄] + C₂O₄²⁻ ⇌ [Fe(C₂O₄)₂(H₂O)₂]²⁻ + 2 H₂O.", "ωB97M-V": 10.3, "PBE0-D3(BJ)": 9.8, "r²SCAN-D4": 10.4, "LC-ωPBE-D3(BJ)": 10.4}], "agreement": {"margin": 0.5, "all methods": {"on_each_member's_sign": {"agree": 3, "disagree": 0}, "on_each_pair's_order": {"agree": 2, "disagree": 0, "too_close_to_tell": 1}}, "PBE0-D3(BJ) against ωB97M-V": {"on_each_member's_sign": {"agree": 3, "disagree": 0}, "on_each_pair's_order": {"agree": 2, "disagree": 0, "too_close_to_tell": 1}, "mean_difference": -0.0333, "mean_absolute_difference_as_percent_of_the_mean_size": 3.2, "mean_absolute_difference_in_changes_between_members_as_percent_of_their_mean_size": 11.3}, "r²SCAN-D4 against ωB97M-V": {"on_each_member's_sign": {"agree": 3, "disagree": 0}, "on_each_pair's_order": {"agree": 2, "disagree": 0, "too_close_to_tell": 1}, "mean_difference": 0.6, "mean_absolute_difference_as_percent_of_the_mean_size": 4.4, "mean_absolute_difference_in_changes_between_members_as_percent_of_their_mean_size": 11.3}, "LC-ωPBE-D3(BJ) against ωB97M-V": {"on_each_member's_sign": {"agree": 3, "disagree": 0}, "on_each_pair's_order": {"agree": 2, "disagree": 0, "too_close_to_tell": 1}, "mean_difference": 0.633, "mean_absolute_difference_as_percent_of_the_mean_size": 4.7, "mean_absolute_difference_in_changes_between_members_as_percent_of_their_mean_size": 16.5}}}, {"quantity": "the product's shortest bond from the centre to that ligand, in Å", "methods_and_checks": ["B3LYP-D4 in C-PCM water, with no outer waters. Each species' form was chosen by ωB97M-V, allowing for outer waters, and so needn't be its lowest without them, or in another method."], "members": [{"member": "catecholate, as C₆H₄O₂²⁻", "note": "In [Fe(C₆H₄O₂)₂]²⁻.", "B3LYP-D4": 2.017}, {"member": "malonate, as C₃H₂O₄²⁻", "note": "In [Fe(C₃H₂O₄)₂(H₂O)₂]²⁻.", "B3LYP-D4": 2.071}, {"member": "oxalate, as C₂O₄²⁻", "note": "In [Fe(C₂O₄)₂(H₂O)₂]²⁻.", "B3LYP-D4": 2.089}]}]}